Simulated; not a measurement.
{"formula": "MoMnP", "space_group": "P-62m", "property": "electric field gradients and quadrupole couplings", "method": {"name": "r²SCAN", "program": "dft", "known_error": "In our tests on 74 crystals, none a known magnet or with a U, 83 quadrupole couplings lay typically 10% from the measured ones, but small ones can be far off, and in four salts with nearly degenerate d orbitals Fe's Mössbauer splittings were mostly 1.6 to 3 times too large."}, "notes": ["The gradients are for atoms at rest. Vzz is the tensor's principal value of largest size. A coupling is the size of eQVzz/h, for the isotope's tabulated quadrupole moment Q (Stone, IAEA, INDC(NDS)-0833, 2021). A site's number counts its element's sites in the structure's order.", "The remaining notes are on the crystal's structure and ground state.", "r²SCAN can give a metal moments that are too large, or that the real one lacks, and can choose the wrong order."], "caution": "Some of these results are doubtful; see the notes after them.", "values": {"sites": {"Mo": {"Vzz_1e21_V_per_m2": -6.76, "asymmetry": 0.88, "isotope": "95Mo", "quadrupole_coupling_size_MHz": 3.6, "highest_NQR_line_MHz": 0.969}, "Mn": {"Vzz_1e21_V_per_m2": 2.51, "asymmetry": 0.33, "Vzz_axis": "along c", "isotope": "55Mn", "quadrupole_coupling_size_MHz": 20.1, "highest_NQR_line_MHz": 5.89}, "P1": {"Vzz_1e21_V_per_m2": 0.21, "asymmetry": 0.62}, "P2": {"Vzz_1e21_V_per_m2": -0.54, "asymmetry": 0.96}}}, "structure": {"cell": {"a": 6.039, "c": 3.64}, "sites": [["Mo", "3f", 0.4093, 0, 0], ["Mn", "3g", 0.7515, 0, 0.5], ["P", "1a", 0, 0, 0], ["P", "2d", "1/3", "2/3", 0.5]], "relaxed_in": "r²SCAN", "starting_structure": "a calculated one from the Alexandria database"}, "ground_state": {"method": "r²SCAN", "program": "dft", "energy_above_hull_meV_per_atom": 21, "magnetic_order": "antiferromagnetic"}, "notes_on_the_results": {"notes": ["By Löwdin's projections, Mn's d orbitals hold 5.93 electrons, and dxy + dx²−y² − (dxz + dyz)/2 − dz² is +0.11, with z along the axis of Vzz. These counts move charge from anions to cations, so they compare only between sites with like neighbours, and to about 0.03 electron. A positive imbalance makes Vzz more positive, but uneven p orbitals, which aren't counted, often outweigh it.", "At Mo, P1 and P2, a coarser mesh of k-points may change the gradient by up to a quarter, or by 0.04 × 10²¹ V/m² where it is small.", "The gradients are those of the magnetic state, whose order, uneven filling of the orbitals or slight distortion can give a site a gradient or an asymmetry that the structure's symmetry forbids. Where it makes a site's atoms differ, the largest is given. Vzz runs from +1.89 to +2.51 at Mn and from −6.76 to −6.42 at Mo. An NQR line leaves out the hyperfine field of that order, which would split it.", "Where the asymmetry is near 1, Vzz's sign and axis say little.", "The remaining notes are on the crystal's structure and ground state.", "Another structure of this formula, one built by analogy with a form of MoFeP, in space group Pnma, lies 12 meV per atom below the crystal.", "A non-collinear magnetic order, of which none was calculated, is likely to be lower.", "In its magnetic order, a distortion strains the crystal by up to 0.4% and shifts atoms by up to 0.02 Å, which is averaged out in the structure that is given."]}, "run_times": {"this_property": ["r²SCAN single point with electric field gradients, 2 runs (18 atoms, spin-polarised): 3.1 min (840 k-points) and 5.1 min (392 k-points) on 16 vCPUs.", "r²SCAN single point (18 atoms, 392 k-points, spin-polarised): 3.9 min on 16 vCPUs (Intel Xeon).", "Together these used 3.2 vCPU-hours."]}}